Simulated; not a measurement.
{"reaction": "RhCl(PF3)2 → Rh(PF3)2 + Cl", "what": "Loss of Cl from chlorobis(trifluorophosphine)rhodium as a radical, in the gas", "ligands": {"PF3": "trifluorophosphine"}, "about": "Each species is calculated as one uncharged molecule in vacuum, in its lowest form found, whatever its form in a real solid, liquid or vapour. Molecules are chosen to fill series, and some have never been made.", "method": {"program": "The DFT code, in Gaussian basis sets, with all electrons and scalar relativity (X2C).", "structures": "Shapes, conformers and spins were searched with the learned potential OrbMol-v2. The lowest few of each spin were then relaxed in PBE0-D3(BJ), which also gave the harmonic vibrations. That used x2c-TZVPPall on C and H, and the energies' basis on other atoms.", "energies": "Single points on those structures, each with a search for lower electronic states, in x2c-TZVPPall (quadruple zeta from K on) with added diffuse functions, and with no counterpoise correction. Open shells are unrestricted, and so is a singlet where that lowers it. Each species has the spin that is lowest in ωB97M-V, which is the main method. ωB97M(2) is a double hybrid. Its second-order term can fail badly for a partly filled d shell, above all in the first row.", "CCSD(T)": "On restricted Hartree–Fock orbitals, in x2c-TZVPPall, plus MP2's change on going to x2c-QZVPPall with added diffuse functions. Hf to Hg instead have cc-pwCVTZ-PP and cc-pwCVQZ-PP, with core potentials. The valence is correlated, with any shells just under it, and the rest is frozen. It isn't extrapolated to a complete basis.", "thermal_terms": "An ideal gas at 1 bar, of rigid rotors with PBE0-D3(BJ)'s unscaled harmonic vibrations. The entropy of modes under about 100 cm⁻¹ is damped by Grimme's formula. Only one conformer counts, so entropies and free energies of floppy molecules are rough. All the methods share these terms, and the spin–orbit shift.", "charges_and_bond_orders": "Intrinsic charges and spin populations come from the DFT code's own form of intrinsic atomic orbitals, and bond orders are Wiberg–Mayer indices in similar orbitals.", "spin_orbit_coupling": "Its shift is that of self-consistent two-component PBE0, in a triple-zeta basis with spin–orbit core potentials on heavy atoms. A light degenerate radical has its first-order lowering instead, and a free F, Cl or Br atom has its hydride's shift plus that lowering (an atom's from the DFT code's built-in PBE atom)."}, "check_against_measurements": "This reaction counts as unchecked, as the check had too few cases like it. On 30 measured transition metals' bond enthalpies (nearly all to F, Cl or methyl, and none of them to Zr or Hf), ωB97M-V is off by a mean of 18 kJ/mol (4.8%), and passes the marks that were set beforehand.", "check_of_the_search": "Of 139 random reactions that were searched again, with 2.5 times the effort and other random starts, 0 of 263 species and 2 of 32 saddles came out over 4 kJ/mol lower. The largest fall in a barrier was 41 kJ/mol (13%). The reaction enthalpies moved by a mean of 0.1 kJ/mol (0.04%). That leaves out 1 whose repeat hadn't ended.", "products_less_reactants": {"enthalpy_at_298_K_kJ_per_mol": {"ωB97M-V": 353.9, "PBE0-D3(BJ)": 356.7, "r²SCAN-D4": 375.4, "ωB97M(2)": 370.0, "CCSD(T)": 364.5}, "agreement": "The 5 values agree on its sign. They span 21 kJ/mol, or 6% of ωB97M-V's.", "its_parts_kJ_per_mol": {"ωB97M-V electronic energy": 361.8, "spin–orbit shift": -3.7, "PBE0-D3(BJ) zero-point energy": -6.9, "heating to 298 K": 2.7}, "PBE0-D3(BJ)_entropy_at_298_K_J_per_mol_K": 139, "ωB97M-V_Gibbs_energy_at_1_bar_kJ_per_mol": {"298 K": 313, "500 K": 283, "700 K": 254}, "D3(BJ)_dispersion's_part_of_PBE0's_value_kJ_per_mol": 6.8}, "the_broken_bond_in_PBE0-D3(BJ)": {"ligand": "Cl", "distances_Å": {"Rh–Cl": 2.232}, "bond_order": 0.53, "relaxed_force_constant_N_per_m": 220, "ligand's_intrinsic_charge_e": -0.52, "ligand's_Bader_charge_e": -0.53, "electronic_energy_to_part_the_unrelaxed_fragments_kJ_per_mol": 392, "their_relaxation_afterwards_kJ_per_mol": {"the rest": -28, "the ligand": 0}}, "ceilings_on_the_rate": {"method": "A rough ceiling, as no path was searched: the equilibrium constant, times the rate at which the two products would rejoin if every collision of hard spheres 5 Å across did so, and at most kT/h. A barrier to rejoining, a change of spin or the need to line up makes the real rate lower, perhaps by powers of ten. It's the forward rate alone, in the high-pressure limit, so a small molecule at a reactor's pressure can be far slower, and a surface far faster. The rates aren't checked against measurements, and an error of 10 kJ/mol changes one 8-fold at 300 °C. The methods share their entropies, whose error can be tenfold too, and isn't in the spread.", "200 °C": {"log10_of_the_rate_per_s": {"ωB97M-V": -21.9, "PBE0-D3(BJ)": -22.2, "r²SCAN-D4": -24.2, "ωB97M(2)": -23.6, "CCSD(T)": -23.0}, "spread_across_methods_in_powers_of_ten": 2.4, "in_ωB97M-V": {"set_by": "the products' parting", "ΔH_kJ_per_mol": 354, "log10_of_the_prefactor_of_exp(−ΔH/RT)_per_s": 17.3}}, "300 °C": {"log10_of_the_rate_per_s": {"ωB97M-V": -15.0, "PBE0-D3(BJ)": -15.3, "r²SCAN-D4": -17.0, "ωB97M(2)": -16.5, "CCSD(T)": -16.0}, "spread_across_methods_in_powers_of_ten": 2.0, "in_ωB97M-V": {"set_by": "the products' parting", "ΔH_kJ_per_mol": 354, "log10_of_the_prefactor_of_exp(−ΔH/RT)_per_s": 17.3}}, "400 °C": {"log10_of_the_rate_per_s": {"ωB97M-V": -10.2, "PBE0-D3(BJ)": -10.4, "r²SCAN-D4": -11.9, "ωB97M(2)": -11.5, "CCSD(T)": -11.0}, "spread_across_methods_in_powers_of_ten": 1.7, "in_ωB97M-V": {"set_by": "the products' parting", "ΔH_kJ_per_mol": 354, "log10_of_the_prefactor_of_exp(−ΔH/RT)_per_s": 17.3}}}, "species": [{"species": "RhCl(PF3)2", "name": "chlorobis(trifluorophosphine)rhodium", "formula": "ClF6P2Rh", "spin": "singlet", "spins_tried": ["singlet", "triplet"], "starts_relaxed": {"by the learned potential": 22, "by DFT, until clearly higher": 5}, "in_PBE0-D3(BJ)": {"bonds_to_the_centre": [{"ligand": "Cl", "count": 1, "distances_Å": {"Rh–Cl": 2.232}, "bond_order": 0.53, "relaxed_force_constant_N_per_m": 220, "ligand's_intrinsic_charge_e": -0.52}, {"ligand": "PF3", "count": 1, "distances_Å": {"Rh–P": 2.078}, "bond_order": 1.05, "relaxed_force_constant_N_per_m": 330, "ligand's_intrinsic_charge_e": 0.33}, {"ligand": "PF3", "count": 1, "distances_Å": {"Rh–P": 2.137}, "bond_order": 0.85, "relaxed_force_constant_N_per_m": 255, "ligand's_intrinsic_charge_e": 0.17}], "angles_degrees": {"Cl–Rh–P": [103, 167], "P–Rh–P": [90]}, "centre's_charge_e": {"intrinsic": 0.02, "Bader": 0.12}, "dipole_moment_D": 2.61, "highest_filled_level_eV": -7.64, "orbital_gap_eV": 4.22, "zero_point_energy_kJ_per_mol": 61.2, "entropy_at_298_K_J_per_mol_K": 471, "strongest_harmonic_infrared_bands_[cm⁻¹,km/mol]": [[526, 139], [879, 335], [906, 288], [923, 203], [950, 587]], "atoms_Å": "Rh 0.000 0.000 0.000; Cl 1.912 0.069 1.149; F -2.802 0.098 1.449; P -1.390 0.734 1.360; F -1.816 2.218 1.246; F -1.007 0.699 2.853; F -2.513 0.942 -1.799; P -1.544 -0.226 -1.460; F -1.041 -0.548 -2.898; F -2.605 -1.353 -1.327"}}, {"species": "Rh(PF3)2", "name": "bis(trifluorophosphine)rhodium", "formula": "F6P2Rh", "spin": "doublet", "⟨S²⟩_in_ωB97M-V": 0.755, "starts_relaxed": {"by the learned potential": 16, "by DFT, until clearly higher": 3}, "in_PBE0-D3(BJ)": {"bonds_to_the_centre": [{"ligand": "PF3", "count": 2, "distances_Å": {"Rh–P": 2.139}, "bond_order": 0.95, "relaxed_force_constant_N_per_m": 229, "ligand's_intrinsic_charge_e": 0.09}], "angles_degrees": {"P–Rh–P": [100]}, "centre's_charge_e": {"intrinsic": -0.18, "Bader": -0.11}, "centre's_intrinsic_spin_population": 0.62, "dipole_moment_D": 2.89, "highest_filled_level_eV": -6.44, "orbital_gap_eV": 3.26, "zero_point_energy_kJ_per_mol": 54.4, "entropy_at_298_K_J_per_mol_K": 444, "strongest_harmonic_infrared_bands_[cm⁻¹,km/mol]": [[505, 190], [847, 619], [862, 278], [878, 202], [925, 351]], "atoms_Å": "Rh 0.000 0.000 0.000; F 0.237 3.015 -1.003; P 0.504 2.068 0.210; F -0.084 2.997 1.331; F 2.010 2.430 0.415; F 2.452 -1.504 -1.492; P 1.257 -0.503 -1.653; F 2.067 0.667 -2.299; F 0.671 -1.094 -2.982"}}, {"species": "Cl", "name": "chlorine atom", "formula": "Cl", "smiles": "[Cl]", "spin": "doublet", "⟨S²⟩_in_ωB97M-V": 0.752}], "run_times": ["search over shapes, conformers and spins, with the learned potential OrbMol-v2, 2 runs (9 to 10 atoms): 22 to 43 s each on 4 vCPUs (AMD EPYC).", "PBE0-D3(BJ) relaxations and vibrations, in the DFT code, 2 runs (9 to 10 atoms): 569 to 603 s each on 8 vCPUs (AMD EPYC).", "single points in four functionals, with PBE0's charges and bond orders, in the DFT code, 2 runs (9 to 10 atoms): 196 to 264 s each on 8 vCPUs (Intel Xeon).", "PBE0-D3(BJ) relaxations and vibrations, in the DFT code (1 atoms): 5 s on 4 vCPUs (Intel Xeon).", "single points in four functionals, with PBE0's charges and bond orders, in the DFT code (1 atoms): 7 s on 4 vCPUs (Intel Xeon).", "PBE0 single points without and with spin–orbit coupling, in the DFT code, 3 runs (2 to 10 atoms): 3 to 150 s each on 4 vCPUs (AMD EPYC).", "CCSD(T) in a triple-zeta basis, and MP2 in a quadruple-zeta one, in the DFT code (10 atoms): 421 s on 16 vCPUs (AMD EPYC).", "CCSD(T) in a triple-zeta basis, and MP2 in a quadruple-zeta one, in the DFT code, in which at least one calculation stopped for want of memory (9 atoms): 315 s on 16 vCPUs (AMD EPYC).", "CCSD(T) in a triple-zeta basis, and MP2 in a quadruple-zeta one, in the DFT code (9 atoms): 1,139 s on 32 vCPUs (AMD EPYC).", "CCSD(T) in a triple-zeta basis, and MP2 in a quadruple-zeta one, in the DFT code (1 atoms): 4 s on 4 vCPUs (AMD EPYC).", "PBE0-D3(BJ) single points of the two unrelaxed fragments, in the DFT code (9 atoms): 31 s on 4 vCPUs (AMD EPYC)."]}